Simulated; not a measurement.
{"formula": "NiTi2S4", "space_group": "Fd-3m", "property": "plasma frequency and Fermi velocity", "method": {"name": "r²SCAN", "program": "The DFT code and BoltzTraP2 26.3.1", "known_error": "In our tests on 28 metals, its plasma frequencies missed the measured ones by 13% in the median and were mostly too high, most of all in the magnets Fe and FeSn, at 1.7 and 2.6 times the measured."}, "notes": ["BoltzTraP2 interpolated the bands from 220 irreducible k-points. The sums over the Fermi surface are at 300 K, without spin–orbit coupling. The plasma frequency is Drude's, unscreened. All electrons are taken to have one mean free path λ, which isn't calculated. Correlations that make electrons heavier are left out."], "caution": "Some of these results are doubtful; see the notes after them.", "structure": {"origin_choice": 2, "cell": {"a": 9.857}, "sites": [["Ni", "8a", 0.125, 0.125, 0.125], ["Ti", "16d", 0.5, 0.5, 0.5], ["S", "32e", 0.2522, 0.2522, 0.2522]], "relaxed_in": "r²SCAN", "starting_structure": "a calculated one from the Alexandria database"}, "values": {"plasma_frequency_eV": 1.19, "rms_fermi_velocity_1e5_m_per_s": 2.01, "resistivity_times_mean_free_path_1e-16_ohm_m2": 75.5}, "ground_state": {"method": "r²SCAN", "program": "dft", "energy_above_hull_meV_per_atom": 0, "magnetic_order": "none"}, "notes_on_the_results": {"notes": ["On their own k-mesh, these sums have 0.23 states per eV and atom at the Fermi level.", "In this method it has few carriers, whose number rests on a slight overlap of the bands, so these figures are only rough."]}, "run_times": {"this_property": ["r²SCAN single point with band energies, 2 runs (14 atoms, 6×6×6 k-mesh): 17 s (bands at 20 k-points) and 20 s (bands at 45 k-points) on 4 vCPUs (Intel Xeon).", "r²SCAN single point with band energies, 5 runs (14 atoms, 6×6×6 k-mesh): from 7 s (bands at 84 k-points) to 44 s (bands at 320 k-points) on 16 vCPUs, summing to 95 s.", "BoltzTraP2, band interpolation and Boltzmann transport, 4 runs (14 atoms): from 4 s (7 bands, 20 irreducible k-points) to 5 s (8 bands, 220 irreducible k-points) on 4 vCPUs (AMD EPYC), summing to 17 s.", "Together these used 29 vCPU-minutes."]}}